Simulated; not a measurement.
{"formula": "Ca2Sn3O8", "space_group": "C2/m", "property": "Seebeck coefficient against doping and temperature", "of": {"carriers": "electrons"}, "method": {"name": "Boltzmann equation at a constant relaxation time, on r²SCAN's bands with spin–orbit coupling", "program": "The DFT code and BoltzTraP2 26.3.1"}, "notes": ["BoltzTraP2 interpolated the bands from 231 k-points that symmetry leaves distinct, and misses further points near the edges by about 1 meV.", "Each mass is that of one parabolic band with as many electrons and the same conductivity or Seebeck coefficient.", "The values without an axis are for grains of all orientations side by side. In so low a symmetry the axes are the conductivity's principal ones, which are found anew at each doping and temperature.", "While one sign of carrier conducts, the coefficient depends on how the relaxation time changes with energy, and not on its length. The second set of values has scattering in proportion to the density of states, which in doped crystals missed measurements by more, nearly always falling short, and sometimes had the wrong sign.", "The highest power factor is sought among the dopings of 10¹⁷ to 10²¹ per cm³ that give the coefficient the carriers' own sign, and leave the Fermi level within 0.5 eV of the gap.", "Doping only moves the Fermi level in the static crystal's bands, which is crude at 10²¹ per cm³. Phonon drag and polarons are left out, and whether the crystal can be so doped or so heated isn't calculated.", "The remaining notes are on the crystal's structure and ground state.", "The gap in r²SCAN is typically 20 to 30% too narrow, by our tests."], "caution": "Some of these results are doubtful; see the notes after them.", "values": {"net_doping_per_cm3": [1e+18, 1e+19, 1e+20, 1e+21], "seebeck_coefficient_microvolt_per_K": {"300 K": [-368, -181, -53, null], "600 K": [-459, -264, -101, null], "900 K": [-512, -316, -139, null]}, "seebeck_coefficient_with_scattering_by_density_of_states_microvolt_per_K": {"300 K": [-319, -140, -32, null], "600 K": [-409, -218, -66, null], "900 K": [-461, -266, -97, null]}, "seebeck_coefficient_by_axis_microvolt_per_K": {"best conducting": {"300 K": [-369, -182, -54, null], "600 K": [-459, -265, -102, null], "900 K": [-514, -318, -140, null]}, "second": {"300 K": [-368, -181, -53, null], "600 K": [-459, -264, -101, null], "900 K": [-512, -316, -139, null]}, "third": {"300 K": [-368, -181, -53, null], "600 K": [-458, -263, -99, null], "900 K": [-511, -315, -137, null]}}, "conductivity_over_relaxation_time_1e18_per_ohm_m_s": {"300 K": [0.074, 0.73, 6.9, null], "600 K": [0.071, 0.71, 6.7, null], "900 K": [0.069, 0.69, 6.6, null]}, "conductivity_over_relaxation_time_by_axis_1e18_per_ohm_m_s": {"best conducting": {"300 K": [0.084, 0.84, 7.9, null], "600 K": [0.082, 0.82, 7.8, null], "900 K": [0.08, 0.79, 7.7, null]}, "second": {"300 K": [0.074, 0.73, 6.8, null], "600 K": [0.071, 0.71, 6.7, null], "900 K": [0.069, 0.69, 6.6, null]}, "third": {"300 K": [0.063, 0.63, 5.8, null], "600 K": [0.061, 0.61, 5.7, null], "900 K": [0.059, 0.58, 5.5, null]}}, "fermi_level_above_the_conduction_band_bottom_eV": {"300 K": [-0.04, 0.03, 0.2, null], "600 K": [-0.15, -0.02, 0.19, null], "900 K": [-0.27, -0.08, 0.17, null]}, "conductivity_mass_in_electron_masses": {"300 K": [0.38, 0.39, 0.41, null], "600 K": [0.39, 0.4, 0.42, null], "900 K": [0.41, 0.41, 0.43, null]}, "seebeck_mass_in_electron_masses": {"300 K": [0.38, 0.38, 0.39, null], "600 K": [0.38, 0.38, 0.39, null], "900 K": [0.39, 0.39, 0.39, null]}, "highest_power_factor_over_relaxation_time_1e10_W_per_m_K2_s": {"300 K": 2.6, "600 K": 7.1, "900 K": 13}, "doping_at_that_power_factor_per_cm3": {"300 K": 2e+19, "600 K": 6e+19, "900 K": 1e+20}, "seebeck_coefficient_at_that_power_factor_microvolt_per_K": {"300 K": -130, "600 K": -133, "900 K": -134}, "gap_of_these_bands_eV": 3.28}, "structure": {"cell": {"a": 11.362, "b": 6.349, "c": 5.335, "beta": 110.6}, "sites": [["Ca", "4i", 0.2803, 0, 0.8453], ["Sn", "2a", 0, 0, 0], ["Sn", "4h", 0, 0.2619, 0.5], ["O", "4i", 0.1013, 0, 0.4136], ["O", "4i", 0.392, 0, 0.5585], ["O", "8j", 0.1089, 0.2206, 0.8972]], "relaxed_in": "r²SCAN", "starting_structure": "a calculated one from the Materials Project"}, "ground_state": {"method": "r²SCAN", "program": "dft", "energy_above_hull_meV_per_atom": 17, "magnetic_order": "none"}, "notes_on_the_results": {"notes": ["The bands have a gap of 3.28 eV, against a gap of 3.28 eV without spin–orbit coupling.", "Within 0.3 eV of their bottom, the conduction bands have minima at Γ (one valley).", "A null Seebeck coefficient at one doping is where the Fermi level would lie over 0.5 eV beyond the gap, which wasn't calculated."], "on_the_method": {"known_error": "In our only tests with gaps over 1 eV in r²SCAN, on three oxides and TiCoSb, whose gaps reach 2.2 eV, it fell short of all 14 measured coefficients, typically by a third."}}, "run_times": {"this_property": ["r²SCAN+SOC single point with band energies, 3 runs (13 atoms, 60 k-points): from 18 s (bands at 48 k-points) to 28 s (bands at 156 k-points) on 16 vCPUs (AMD EPYC), summing to 71 s.", "BoltzTraP2, band interpolation and Boltzmann transport (13 atoms, 13 bands, 231 irreducible k-points): 8 s on 4 vCPUs (AMD EPYC).", "BoltzTraP2, band interpolation and search for valleys (13 atoms, 13 bands, 231 irreducible k-points): 3 s on 4 vCPUs (AMD EPYC).", "Together these used 20 vCPU-minutes."]}}